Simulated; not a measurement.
{"formula": "AgAu4Zn3", "space_group": "I4/mmm", "property": "plasma frequency and Fermi velocity", "method": {"name": "r²SCAN", "program": "The DFT code and BoltzTraP2 26.3.1", "known_error": "In our tests on 28 metals, its plasma frequencies missed the measured ones by 13% in the median and were mostly too high, most of all in the magnets Fe and FeSn, at 1.7 and 2.6 times the measured."}, "notes": ["BoltzTraP2 interpolated the bands from 2669 irreducible k-points. The sums over the Fermi surface are at 300 K, without spin–orbit coupling. The plasma frequency is Drude's, unscreened. All electrons are taken to have one mean free path λ, which isn't calculated. Correlations that make electrons heavier are left out."], "structure": {"cell": {"a": 4.212, "c": 14.52}, "sites": [["Ag", "2a", 0, 0, 0], ["Au", "8g", 0, 0.5, 0.1317], ["Zn", "2b", 0, 0, 0.5], ["Zn", "4e", 0, 0, 0.2482]], "relaxed_in": "r²SCAN", "starting_structure": "a calculated one from the Alexandria database"}, "values": {"plasma_frequency_eV": 7.86, "rms_fermi_velocity_1e5_m_per_s": 12.9, "resistivity_times_mean_free_path_1e-16_ohm_m2": 10.5, "lowest_plasma_frequency_eV": 6.8, "highest_plasma_frequency_eV": 8.35, "resistivity_times_mean_free_path_along_best_axis_1e-16_ohm_m2": 9.39, "resistivity_times_mean_free_path_along_worst_axis_1e-16_ohm_m2": 14.0}, "ground_state": {"method": "r²SCAN", "program": "dft", "energy_above_hull_meV_per_atom": 16, "magnetic_order": "none"}, "notes_on_the_results": {"notes": ["The plasma frequency is 8.35 eV in the ab plane and 6.80 along c, with a root mean square of 7.86. On their own k-mesh, these sums have 0.23 states per eV and atom at the Fermi level.", "The resistivity times λ is 9.39 × 10⁻¹⁶ Ω m² in the ab plane and 14.0 along c, with a harmonic mean of 10.5."]}, "run_times": {"this_property": ["r²SCAN single point with band energies, 2 runs (8 atoms, 400 k-points): 12 s (bands at 65 k-points) and 19 s (bands at 161 k-points) on 4 vCPUs (AMD EPYC).", "r²SCAN single point with band energies, 9 runs (8 atoms, 400 k-points): from 11 s (bands at 320 k-points) to 23 s (bands at 1,066 k-points) on 16 vCPUs (AMD EPYC), summing to 2.3 min.", "BoltzTraP2, band interpolation and Boltzmann transport, 5 runs (8 atoms, 5 bands): from 10 s (387 irreducible k-points) to 50 s (2,669 irreducible k-points) on 4 vCPUs (AMD EPYC), summing to 1.7 min.", "Together these used 46 vCPU-minutes."]}}